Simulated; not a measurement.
{"formula": "Rb2CuTaS4", "space_group": "Fddd", "property": "infrared spectrum", "method": {"name": "r²SCAN+rVV10, from the harmonic vibrations at Γ and the Born charges, with the response to a field in r²SCAN", "program": "dft", "known_error": "In our tests of r²SCAN on 200 measured infrared and Raman lines of 41 crystals, half of the frequencies were within 1.6% and nine in ten within 7%, soft ones worst, but no intensity was compared with a measurement."}, "notes": ["By symmetry, the optical modes are 4Ag + 6B1g + 7B2g + 7B3g, seen in Raman spectra alone; 5B1u + 6B2u + 6B3u, seen in infrared spectra alone; and 4Au, seen in neither.", "Only a few kinds of bond are examined in naming a mode's motion, so it may also stretch others.", "The lines are at their harmonic, transverse frequencies. Stability away from Γ wasn't calculated. Intensities are areas, averaged over directions and for a mole of the formula as it's written. A relative one has the largest as 100, and is null where symmetry forbids the line. Brackets give the direction of the field that is absorbed. Only the main shares of the kinetic energy are given.", "The values leave out spin–orbit coupling.", "The remaining notes are on the crystal's structure and ground state.", "r²SCAN+rVV10 puts Cu's and Ag's filled d levels too high, so such a compound's gap is typically 0.6 to 1.1 eV too narrow, and can close."], "structure": {"origin_choice": 2, "cell": {"a": 5.555, "b": 13.391, "c": 23.633}, "sites": [["Rb", "16g", 0.125, 0.125, 0.4467], ["Cu", "8a", 0.125, 0.125, 0.125], ["Ta", "8b", 0.125, 0.125, 0.625], ["S", "32h", 0.1182, 0.2771, 0.9296]], "relaxed_in": "r²SCAN+rVV10", "starting_structure": "a measured one from the Crystallography Open Database"}, "values": {"infrared_active_lines": 17, "strongest_line_cm-1": 409, "its_intensity_km_per_mol": 464, "total_intensity_km_per_mol": 1100, "highest_polar_longitudinal_frequency_cm-1": 435, "lines": [{"frequency_cm-1": 24, "symmetry": "B3g", "relative_intensity": null, "raman_active": true, "kinetic_energy": "Ta 32%, Rb 32%, S 23%"}, {"frequency_cm-1": 28, "symmetry": "B2g", "relative_intensity": null, "raman_active": true, "kinetic_energy": "Ta 38%, S 27%, Rb 18%"}, {"frequency_cm-1": 51, "symmetry": "B3g", "relative_intensity": null, "raman_active": true, "kinetic_energy": "Rb 52%, S 35%"}, {"frequency_cm-1": 52, "symmetry": "B3u (∥ a)", "relative_intensity": 0, "raman_active": false, "kinetic_energy": "Rb 55%, S 41%"}, {"frequency_cm-1": 56, "symmetry": "B1g", "relative_intensity": null, "raman_active": true, "kinetic_energy": "Ta 38%, Cu 30%, S 25%"}, {"frequency_cm-1": 61, "symmetry": "B2u (∥ b)", "relative_intensity": 2, "raman_active": false, "kinetic_energy": "Rb 91%"}, {"frequency_cm-1": 61, "symmetry": "B2g", "relative_intensity": null, "raman_active": true, "kinetic_energy": "Rb 98%"}, {"frequency_cm-1": 71, "symmetry": "B1g", "relative_intensity": null, "raman_active": true, "kinetic_energy": "Rb 92%"}, {"frequency_cm-1": 75, "symmetry": "Ag", "relative_intensity": null, "raman_active": true, "kinetic_energy": "Rb 99%"}, {"frequency_cm-1": 75, "symmetry": "B3u (∥ a)", "relative_intensity": 0, "raman_active": false, "kinetic_energy": "S 60%, Rb 39%"}, {"frequency_cm-1": 75, "symmetry": "B1u (∥ c)", "relative_intensity": 10, "raman_active": false, "kinetic_energy": "Rb 64%, Cu 18%"}, {"frequency_cm-1": 78, "symmetry": "B3u (∥ a)", "relative_intensity": 6, "raman_active": false, "kinetic_energy": "Rb 74%"}, {"frequency_cm-1": 81, "symmetry": "B3g", "relative_intensity": null, "raman_active": true, "kinetic_energy": "S 68%, Rb 31%"}, {"frequency_cm-1": 84, "symmetry": "B2u (∥ b)", "relative_intensity": 11, "raman_active": false, "kinetic_energy": "Rb 72%"}, {"frequency_cm-1": 84, "symmetry": "Au", "relative_intensity": null, "raman_active": false, "kinetic_energy": "Rb 99%"}, {"frequency_cm-1": 84, "symmetry": "B3g", "relative_intensity": null, "raman_active": true, "kinetic_energy": "Rb 85%"}, {"frequency_cm-1": 88, "symmetry": "B2g", "relative_intensity": null, "raman_active": true, "kinetic_energy": "Rb 82%"}, {"frequency_cm-1": 95, "symmetry": "B1u (∥ c)", "relative_intensity": 1, "raman_active": false, "kinetic_energy": "Cu 50%, Ta 27%, S 19%"}, {"frequency_cm-1": 96, "symmetry": "B1g", "relative_intensity": null, "raman_active": true, "kinetic_energy": "Cu 46%, Ta 33%, S 21%"}, {"frequency_cm-1": 101, "symmetry": "B2g", "relative_intensity": null, "raman_active": true, "kinetic_energy": "Cu 57%, Ta 23%, S 20%"}, {"frequency_cm-1": 102, "symmetry": "B2u (∥ b)", "relative_intensity": 0, "raman_active": false, "kinetic_energy": "Cu 53%, Ta 26%, S 17%"}, {"frequency_cm-1": 153, "symmetry": "B2u (∥ b)", "relative_intensity": 0, "raman_active": false, "kinetic_energy": "S 89%"}, {"frequency_cm-1": 153, "symmetry": "B1g", "relative_intensity": null, "raman_active": true, "kinetic_energy": "S 89%"}, {"frequency_cm-1": 153, "symmetry": "B1u (∥ c)", "relative_intensity": 0, "raman_active": false, "kinetic_energy": "S 88%"}, {"frequency_cm-1": 160, "symmetry": "B2g", "relative_intensity": null, "raman_active": true, "kinetic_energy": "S 86%"}, {"frequency_cm-1": 173, "symmetry": "Ag", "relative_intensity": null, "raman_active": true, "kinetic_energy": "S 99%"}, {"frequency_cm-1": 174, "symmetry": "Au", "relative_intensity": null, "raman_active": false, "kinetic_energy": "S 99%"}, {"frequency_cm-1": 182, "symmetry": "B3u (∥ a)", "relative_intensity": 0, "raman_active": false, "kinetic_energy": "Cu 68%, Ta 20%"}, {"frequency_cm-1": 184, "symmetry": "B3g", "relative_intensity": null, "raman_active": true, "kinetic_energy": "Cu 67%, Ta 21%"}, {"frequency_cm-1": 218, "symmetry": "B1u (∥ c)", "relative_intensity": 4, "raman_active": false, "kinetic_energy": "S 81%, Cu 19%", "motion": "stretches Cu–S"}, {"frequency_cm-1": 220, "symmetry": "B1g", "relative_intensity": null, "raman_active": true, "kinetic_energy": "S 81%, Cu 19%", "motion": "stretches Cu–S"}, {"frequency_cm-1": 221, "symmetry": "B2g", "relative_intensity": null, "raman_active": true, "kinetic_energy": "S 79%, Cu 20%", "motion": "stretches Cu–S"}, {"frequency_cm-1": 221, "symmetry": "B2u (∥ b)", "relative_intensity": 3, "raman_active": false, "kinetic_energy": "S 80%, Cu 20%", "motion": "stretches Cu–S"}, {"frequency_cm-1": 243, "symmetry": "B3g", "relative_intensity": null, "raman_active": true, "kinetic_energy": "S 78%", "motion": "stretches Cu–S"}, {"frequency_cm-1": 243, "symmetry": "B3u (∥ a)", "relative_intensity": 14, "raman_active": false, "kinetic_energy": "S 78%", "motion": "stretches Cu–S"}, {"frequency_cm-1": 263, "symmetry": "Ag", "relative_intensity": null, "raman_active": true, "kinetic_energy": "S 100%", "motion": "stretches Cu–S"}, {"frequency_cm-1": 263, "symmetry": "Au", "relative_intensity": null, "raman_active": false, "kinetic_energy": "S 100%", "motion": "stretches Cu–S"}, {"frequency_cm-1": 409, "symmetry": "B3u (∥ a)", "relative_intensity": 100, "raman_active": false, "kinetic_energy": "S 79%, Ta 20%", "motion": "stretches Ta–S"}, {"frequency_cm-1": 415, "symmetry": "B2u (∥ b)", "relative_intensity": 50, "raman_active": false, "kinetic_energy": "S 79%, Ta 20%", "motion": "stretches Ta–S"}, {"frequency_cm-1": 418, "symmetry": "B3g", "relative_intensity": null, "raman_active": true, "kinetic_energy": "S 81%, Ta 18%", "motion": "stretches Ta–S"}, {"frequency_cm-1": 421, "symmetry": "B1u (∥ c)", "relative_intensity": 34, "raman_active": false, "kinetic_energy": "S 80%, Ta 19%", "motion": "stretches Ta–S"}, {"frequency_cm-1": 425, "symmetry": "B2g", "relative_intensity": null, "raman_active": true, "kinetic_energy": "S 81%, Ta 19%", "motion": "stretches Ta–S"}, {"frequency_cm-1": 435, "symmetry": "B1g", "relative_intensity": null, "raman_active": true, "kinetic_energy": "S 82%, Ta 17%", "motion": "stretches Ta–S"}, {"frequency_cm-1": 436, "symmetry": "Au", "relative_intensity": null, "raman_active": false, "kinetic_energy": "S 100%", "motion": "stretches Ta–S"}, {"frequency_cm-1": 439, "symmetry": "Ag", "relative_intensity": null, "raman_active": true, "kinetic_energy": "S 100%", "motion": "stretches Ta–S"}]}, "ground_state": {"method": "r²SCAN+rVV10", "program": "dft", "energy_above_hull_meV_per_atom": 0, "magnetic_order": "none"}, "notes_on_the_results": {"notes": ["The Born charges, as means over directions and each element's atoms, are 1.28 for Rb, 0.19 for Cu, 2.36 for Ta and −1.27 for S. A line's dipole needn't follow from the mean Born charges, since their principal values run from −0.20 to 0.38 for Cu, from 1.30 to 4.04 for Ta and from −2.44 to −0.53 for S."]}, "run_times": {"this_property": ["r²SCAN+rVV10 finite-difference Γ-point phonons with their ground state (16 atoms, 40 k-points): 75 s on 16 vCPUs (AMD EPYC).", "r²SCAN DFPT permittivity and Born charges with their ground state (16 atoms, 40 k-points, further k-points of its own for the field's response): 22 s on 16 vCPUs (AMD EPYC).", "Together these used 26 vCPU-minutes."]}}